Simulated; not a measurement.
{"formula": "CaPdZn", "space_group": "P-62m", "property": "relaxed structure and formation energy", "method": {"name": "r²SCAN", "program": "dft", "known_error": "On alloys and other crystals with few anions or none in our tests, it missed measured formation enthalpies by 0.05 eV per atom and volumes by 1.5% on average. Its competing phases and elements may have used any of our builds. Put on one zero, their energies agreed within 0.13 meV per atom in nine of ten, but about one magnetic run in fifty ended in another state."}, "notes": ["A learned potential took the relaxation's first steps, and DFT finished it. No distortion of lower symmetry was looked for, except any that an order of spins or orbitals brings, so the crystal may be unstable against one.", "The hull is built from a list of measured and predicted phases of these elements, in the same method. Most of those were relaxed by a learned potential and then loosely by DFT, which in a few left the potential's cell as it was.", "In our tests the cohesive energies of 22 transition metals missed by 0.4 eV per atom on average, and a compound carries its elements' errors in proportion.", "The states at the Fermi level are averaged over about 0.1 eV.", "A label such as Pd1 counts that element's sites, in the structure's order.", "The formation energy is relative to fcc Ca, fcc Pd (ferromagnetic in r²SCAN, unlike the real metal; the moments lower that metal by about 10 meV per Pd atom) and hcp Zn."], "structure": {"cell": {"a": 7.084, "c": 4.102}, "sites": [["Ca", "3f", 0.4132, 0, 0], ["Pd", "1a", 0, 0, 0], ["Pd", "2d", "1/3", "2/3", 0.5], ["Zn", "3g", 0.7596, 0, 0.5]], "relaxed_in": "r²SCAN", "before_relaxation": {"source": "a calculated one from the Open Quantum Materials Database", "space_group": "P-62m", "cell": {"a": 7.172, "c": 4.118}, "sites": [["Ca", "3f", 0.4114, 0, 0], ["Pd", "1a", 0, 0, 0], ["Pd", "2d", "1/3", "2/3", 0.5], ["Zn", "3g", 0.7566, 0, 0.5]]}}, "values": {"formation_energy_eV_per_atom": -0.606, "energy_above_hull_meV_per_atom": 36, "cohesive_energy_eV_per_atom": 3.16, "band_gap_eV": 0.0, "states_at_fermi_level_per_eV_per_atom": 0.34, "unenhanced_sommerfeld_coefficient_mJ_per_K2_per_mol_of_atoms": 0.79, "density_g_per_cm3": 5.92, "volume_Å3_per_atom": 19.81, "magnetic_order": "none", "dimensions_of_bonding": 3, "is_polar": false, "nearest_neighbours_Å": {"Pd–Zn": 2.67, "Ca–Pd": 2.93}, "neighbours": {"Ca": "5 Pd (1 at 2.93 and 4 at 2.96 Å) and 6 Zn (2 at 3.20 and 4 at 3.27 Å)", "Pd1": "6 Zn at 2.67 Å and 3 Ca at 2.93 Å", "Pd2": "3 Zn at 2.75 Å and 6 Ca at 2.96 Å", "Zn": "4 Pd (2 at 2.67 and 2 at 2.75 Å), 2 Zn at 2.95 Å and 6 Ca (2 at 3.20 and 4 at 3.27 Å)"}, "shortest_distances_of_other_pairs_Å": {"Ca–Ca": 3.7}, "lowest_mixture_of_other_formulas": [{"formula": "Ca2Pd2Zn", "space_group": "Immm", "share_of_atoms": 0.625, "formation_energy_eV_per_atom": -0.701, "structure_is_by_analogy": true}, {"formula": "CaPd2Zn3", "space_group": "P6/mmm", "share_of_atoms": 0.25, "formation_energy_eV_per_atom": -0.596, "structure_is_by_analogy": true}, {"formula": "CaZn2", "space_group": "Imma", "share_of_atoms": 0.125, "formation_energy_eV_per_atom": -0.318, "structure_is_from": "the Materials Project"}], "energy_above_that_mixture_meV_per_atom": 21}, "notes_on_the_results": {"notes": ["The crystal lies 36 meV per atom above another structure of this formula, one from the Materials Project in space group Pnma. That structure has a formation energy of −0.642 eV per atom and 19.9 Å³ per atom, and is listed with 12 atoms in its primitive cell. On its own mesh of k-points, that structure's gap is zero in r²SCAN.", "No lower state came from starting with parallel spins."]}, "run_times": {"relaxation_and_ground_state": ["The learned potential PET-MAD, first guess at the structure, which DFT may not use (9 atoms): 12 s on 4 vCPUs (AMD EPYC).", "r²SCAN single point, 5 runs (9 atoms): from 7 s (225 k-points, light settings) to 15 s (588 k-points) on 4 vCPUs, summing to 61 s.", "r²SCAN relaxation (9 atoms, 243 k-points, 5 steps): 23 s on 4 vCPUs (AMD EPYC).", "r²SCAN relaxation (9 atoms, 588 k-points, 6 steps): 12 s on 16 vCPUs (AMD EPYC).", "r²SCAN single point with band energies (9 atoms, 360 k-points, bands at 134 k-points): 13 s on 16 vCPUs (AMD EPYC).", "Together these used 13 vCPU-minutes."]}}